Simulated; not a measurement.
{"formula": "Y4Fe2Ga5", "space_group": "P2/m", "property": "Bader charges", "method": {"name": "r²SCAN, with Bader's analysis of the density", "program": "our DFT code", "known_error": "In our tests on over 100 crystals, our DFT code's and VASP's mean charges of an element differed by 0.01 e in the median, and by about 0.3 e at most, in perchlorates, where our DFT code's match a calculation with all the electrons."}, "notes": ["Sites are numbered by element in the order of the structure's list, and are given only where an element's atoms differ by 0.05 e or more.", "A Bader charge is not an oxidation state: in a salt it's usually smaller, and in an alloy it also counts how the atoms share the space.", "Our own script averages the atoms' charges, and gives any maximum of the density on a bond between two like atoms of a non-metal or metalloid to those atoms.", "Electrons between the atoms, as in an electride, count as an atom's unless the density has a maximum there.", "The remaining notes are on the crystal's structure and ground state.", "r²SCAN puts the magnetic metals Cr, Fe and Co too low in energy beside many of their compounds, so one that has been made can seem unstable, most of all where that element is among its competing phases.", "r²SCAN can give a metal moments that are too large, or that the real one lacks, and can choose the wrong order."], "caution": "The crystal's structure or ground state is in some doubt; see the notes after the results.", "values": {"mean_charges_e": {"Y": 1.6, "Fe": -0.74, "Ga": -0.99}, "charges_of_unlike_sites_e": {"Y1": 1.64, "Y2": 1.57, "Ga1": -0.74, "Ga2": -1.09, "Ga3": -1.0}, "mean_basin_volumes_Å3": {"Y": 17.0, "Fe": 19.8, "Ga": 25.1}}, "structure": {"cell": {"a": 6.839, "b": 4.286, "c": 7.958, "beta": 87.96}, "sites": [["Y", "2m", 0.2396, 0, 0.6229], ["Y", "2m", 0.2833, 0, 0.1458], ["Fe", "2n", 0.4457, 0.5, 0.3758], ["Ga", "1b", 0, 0.5, 0], ["Ga", "2n", 0.092, 0.5, 0.3608], ["Ga", "2n", 0.3655, 0.5, 0.8844]], "relaxed_in": "r²SCAN", "starting_structure": "a guess, made by putting other elements into a known structure and scaling its cell"}, "ground_state": {"method": "r²SCAN", "program": "our DFT code", "energy_above_hull_meV_per_atom": 237, "magnetic_order": "antiferromagnetic"}, "notes_on_the_results": {"notes": ["The remaining notes are on the crystal's structure and ground state.", "The crystal's relaxation moved far from the starting structure."]}, "run_times": {"this_property": ["Our DFT code, r²SCAN single point with Bader charges (22 atoms, 180 k-points, spin-polarised): 72 s on 16 vCPUs (AMD EPYC)."]}}